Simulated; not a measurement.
{"formula": "Ti2SnO6", "space_group": "P-31m", "property": "point defect", "of": {"defect": "Al on Sn's site"}, "method": {"name": "HSE06 supercell at one k-point, with the atoms held where r²SCAN left them after a search in PBEsol, and corrected for its size", "program": "VASP 6.6.1, with our DFT code for the band gap and the permittivities, and pydefect 0.10.1 for the correction", "known_error": "Only two deep acceptors' levels were checked, which were 0.06 and 0.13 eV deeper than measured."}, "notes": ["Charges from +3 to −1 were calculated, in a supercell of 72 atoms whose images lie 10.0 Å apart. There, at one mean-value k-point, away from Γ, VASP relaxed 15 defect structures with PBEsol, and then, with r²SCAN, the best at each charge that the defect held. A relaxation stops, often at its first step in the second functional, once it is predicted to gain under 4 meV more in the first or 8 meV in the second, and that gain is counted. One that runs out of steps may have up to 50 meV left. The size correction (after Kumagai and Oba) uses a static permittivity of 18 to 58 by axis.", "VASP then ran HSE06 on four of the defect's structures and on the perfect cell, with the atoms held. Those are the states that were stable in r²SCAN or might become so, and the hybrid hasn't tested any other charge. The valence-band top is the perfect cell's highest level, moved by r²SCAN's step from its k-point to the true top, and the gap of 3.5 eV is HSE06's by our DFT code. These values leave out spin–orbit coupling, which hardly changes the ground state's gap.", "Only the nearest neighbours are listed, so longer bonds may be left out.", "In such a compound of Ti, HSE06's gap may be too wide as well as too narrow, and the levels' depths err with it.", "The remaining notes are on the crystal's structure and ground state.", "The gap in r²SCAN is typically 20 to 30% too narrow, by our tests."], "caution": "Some of these results are doubtful; see the notes after them.", "values": {"host_band_gap_eV": 3.47, "stable_charges": null, "transition_levels": [{"charges": "+2/-1", "above_valence_band_eV": null, "below_conduction_band_eV": null}]}, "structure": {"cell": {"a": 5.012, "c": 4.449}, "sites": [["Ti", "2c", "1/3", "2/3", 0], ["Sn", "1b", 0, 0, 0.5], ["O", "6k", 0.3435, 0, 0.2356]], "relaxed_in": "r²SCAN", "starting_structure": "a calculated one from the Alexandria database"}, "ground_state": {"method": "r²SCAN", "program": "our DFT code", "energy_above_hull_meV_per_atom": 45, "magnetic_order": "none"}, "notes_on_the_results": {"notes": ["The study in r²SCAN has these doubts. The closed shell at a charge of +1 came out unstable beside a stable open one, from whose structure it wasn't started. So a lower form or spin of it may have been missed, and its energy and levels aren't settled. The hybrid ran only on its structures, so a level beside a charge of +1 isn't settled here either.", "As the Fermi level rises through the gap, the defect's charge seems to go from +2 to −1. (+2/−1) isn't settled, and came out 1.04 eV above the valence-band top and 2.43 eV below the conduction-band bottom. It takes more than one electron at once (negative U), and there the charge +1 lies 0.50 eV higher and 0 lies 0.18 eV higher.", "Counting from the valence-band top, the study from r²SCAN's energies, in the same gap, has (+2/−1) at 0.86 eV. Not all of that study's levels are settled.", "At a charge of −1, it has 6 O at 2.00 Å, where Sn had 6 O at 2.09 Å. At a charge of +2, with one unpaired electron and 92% of the atoms' spin on two O, it has 6 O at 1.79 to 2.05 Å, where Sn had 6 O at 2.09 Å, and lies 0.4 Å off the site, and 2 O atoms have moved 0.8 Å towards the defect's site, and two O have formed a bond of 1.38 Å.", "At a charge of +2, HSE06 leaves a force of 2.2 eV/Å, net of any in the perfect cell, on an atom, so that state might gain up to some tenths of an eV by relaxing."]}, "run_times": {"this_property": ["Our DFT code, r²SCAN single point (9 atoms, 5×5×5 k-mesh): 5 s on 4 vCPUs (Intel Xeon 6975P-C).", "Our DFT code, HSE06 single point with band energies (9 atoms, 5×5×5 k-mesh, bands at 5 k-points): 22 s on 16 vCPUs (AMD EPYC).", "Our DFT code, r²SCAN single point with band energies (9 atoms, 252 k-points, bands at 4 k-points): 5 s on 4 vCPUs (Intel Xeon 6975P-C).", "Our DFT code, r²SCAN DFPT Γ-point phonons, permittivity and Born charges with their ground state (9 atoms, 150 k-points, further k-points of its own for the field's response): 42 s on 4 vCPUs (Intel Xeon 6975P-C).", "pydefect, finite-size charge corrections, 23 runs: 2 to 4 s each on 4 vCPUs, summing to 57 s.", "Its runs, timed or not, include those on the perfect crystal, and the semilocal search for the defect's structures."]}}